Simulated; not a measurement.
{"formula": "BaMoO4", "space_group": "I4_1/a", "property": "point defect", "of": {"defect": "interstitial Mo"}, "method": {"name": "r²SCAN supercell at one k-point, searched from several starting structures in PBEsol, corrected for its size, and set against HSE06's band edges", "program": "VASP 6.6.1, with our DFT code for the band edges and the permittivity, and pydefect 0.10.1 for the correction", "known_error": "This sort of defect wasn't checked systematically, but donors' levels deeper than 0.1 eV were 0.4 eV from measured ones on average, and anion vacancies' 0.6 eV; formation energies were 0.5 eV off for Schottky and Frenkel pairs, nearly all in halides, and a like calculation of neutral oxygen vacancies was 0.8 eV off."}, "notes": ["Charges from +6 to 0 were calculated, in a supercell of 60 atoms whose images lie 10.9 Å apart. There, at one mean-value k-point, away from Γ, VASP relaxed 14 defect structures with PBEsol, and then, with r²SCAN, the best at each charge that the defect held. A relaxation stops, often at its first step in the second functional, once it is predicted to gain under 4 meV more in the first or 8 meV in the second, and that gain is counted. One that runs out of steps may have up to 50 meV left. The size correction (after Kumagai and Oba) uses a static permittivity of 8.0 to 10.2 by axis.", "Each charge's spin was chosen in PBEsol, at a k-point that splits degenerate levels, so a higher one may be the true one. Only its likeliest places were calculated, so a lower one may have been missed. Only the nearest neighbours are listed, so longer bonds may be left out.", "The remaining notes are on the crystal's structure and ground state.", "In a wide-gap oxide of Ti, V, Nb, Ta, Mo or W, the gap in r²SCAN is typically 0 to 15% below the measured edge of absorption, by our tests."], "caution": "Some of these results are doubtful; see the notes after them.", "values": {"stable_charges": null, "transition_levels": null, "formation_energy_with_fermi_level_at_valence_band_top_eV": null, "formation_energy_with_fermi_level_in_mid_gap_eV": null}, "structure": {"origin_choice": 2, "cell": {"a": 5.616, "c": 12.758}, "sites": [["Ba", "4a", 0, 0.25, 0.125], ["Mo", "4b", 0, 0.25, 0.625], ["O", "16f", 0.1208, 0.0177, 0.7025]], "relaxed_in": "r²SCAN", "starting_structure": "a measured one from the Crystallography Open Database"}, "ground_state": {"method": "r²SCAN", "program": "our DFT code", "energy_above_hull_meV_per_atom": 0, "magnetic_order": "none"}, "notes_on_the_results": {"notes": ["The band edges are HSE06's, by our DFT code, 5.6 eV apart. Aligned by the mean electrostatic potential, HSE06's valence-band top lies 0.71 eV below r²SCAN's, and its conduction-band bottom 0.38 eV above r²SCAN's, whose gap is 4.49 eV with the supercell's settings. Unless it is said below, a deep level stays put while those edges move, so its depth changes by that edge's shift.", "The defect's levels aren't settled, since at a charge of +6 and +5 the whole cell rearranged. Started from the same rearrangement, the perfect supercell gains nothing that matters in PBEsol, so the rearrangement is the defect's own, and reaches too far for this cell.", "The study goes on without counting those runs of the defect, so none of the numbers below is settled. That leaves no calculated state at a charge of +6 and +5, though one there may be stable. It may lie far lower, so any formation energy below may be far too high, and any charge beyond those that were calculated is a guess. As the Fermi level rises through the gap, the defect's charge goes from +4 to +3, then +2, then +1, then 0. (+4/+3) lies 1.11 eV above the valence-band top and 4.48 eV below the conduction-band bottom. (+3/+2) lies 2.60 eV above the valence-band top and 2.98 eV below the conduction-band bottom. (+2/+1) lies 3.05 eV above the valence-band top and 2.53 eV below the conduction-band bottom. (+1/0) lies 4.08 eV above the valence-band top and 1.50 eV below the conduction-band bottom.", "At a charge of +4, it has 6 O at 1.97 to 2.03 Å, and 2 O atoms have moved 0.9 Å towards it. At a charge of +3, with one unpaired electron and 74% of the atoms' spin on one Mo, it has 6 O at 1.93 to 2.15 Å, and 3 O atoms have moved 0.7 to 0.9 Å towards it. At a charge of +2, it has 6 O at 1.95 to 2.35 Å. At a charge of +1, with one unpaired electron and 73% of the atoms' spin on one Mo, it has 6 O at 2.06 to 2.26 Å. At a charge of 0, it has 6 O at 2.10 to 2.22 Å and 1 Mo at 2.52 Å.", "Formation energy, not settled: 1.75 eV with the Fermi level in mid-gap (−7.54 eV at the valence-band top and 3.30 eV at the conduction-band bottom), under the conditions of growth that favour the defect most, with a chemical potential, counted from the element at 0 K, of 0.00 eV for Mo, in equilibrium with elemental Mo. Under the conditions that favour it least, it costs 7.25 eV more. Where the energy is below zero, the defect would form until it had moved the Fermi level.", "At a charge of +3 the defect can capture an electron from the conduction-band bottom, which frees 2.98 eV. Its luminescence isn't settled, since its levels aren't, so these numbers are only for information. The atoms then move, by 9.1 amu^½ Å in mass-weighted distance, and give 1.01 eV to phonons, so the emission peaks at 1.97 eV. Of that relaxation, 0.27 eV is the correction for the cell's size, mostly for the ions' polarisation beyond it. The motion and its forces are only those within the cell. By the forces that set off that motion, the phonons' mean energy is 41 meV, and so the Huang–Rhys factor is 25. That makes the band 0.48 eV wide at half its height in the cold, and 0.59 eV at 300 K. The two states' parabolas cross 0.96 eV up, which is the classical barrier to capture without light. Any error in HSE06's gap passes into these energies.", "At a charge of +6 and +5 at least one starting structure didn't settle, or rearranged the whole cell, and is left out. Where Mo has a partly filled d or f shell, its levels are less sure, since r²SCAN misplaces such a shell. No run was made at a negative charge, since the search stops where PBEsol shows no level of the defect's own for more electrons, so such a state isn't ruled out.", "These further numbers aren't settled. States at a charge of +6 and +5 aren't counted, since the whole cell rearranged. If they are counted, then by r²SCAN's own states, at +6, +5, +4, +3, +2, +1 and 0, (+6/+3) lies 1.25 eV above the valence-band top, and the uncounted state at a charge of +5 misses being stable by 0.43 eV.", "The remaining notes are on the crystal's structure and ground state.", "Learned potentials relaxed some other structures of this formula and put them higher, and DFT didn't calculate them, so one may still be lower."]}, "run_times": {"this_property": ["Our DFT code, r²SCAN single point (12 atoms, 4×4×4 k-mesh): 4 s on 4 vCPUs (AMD EPYC).", "Our DFT code, HSE06 single point with band energies (12 atoms, 32 k-points, bands at 1 k-point): 16 s on 16 vCPUs (AMD EPYC).", "Our DFT code, r²SCAN single point with band energies (12 atoms, 5×5×5 k-mesh, bands at 4 k-points): 7 s on 4 vCPUs (Intel Xeon).", "Our DFT code, r²SCAN DFPT Γ-point phonons, permittivity and Born charges with their ground state (12 atoms, 4×4×4 k-mesh, 4×4×4 k-mesh for the density and further k-points of its own for the field's response): 12 s on 16 vCPUs (AMD EPYC).", "pydefect, finite-size charge corrections, 19 runs: 1 to 3 s each on 4 vCPUs, summing to 40 s.", "Its runs, timed or not, include those on the perfect crystal, and any on an element, but not those behind its hull of competing phases."]}}